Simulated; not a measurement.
{"formula": "SiB6", "space_group": "Pm-3m", "property": "relaxed structure and ground state", "method": {"name": "r²SCAN", "program": "dft", "in_general": "The crystal is relaxed with density functional theory in a plane-wave PAW code, using r²SCAN, a meta-GGA functional, with spin. DFT starts from a learned potential's guess (PET-MAD or PET-OMat) where that lies near the starting structure, and from the starting structure too where the guess goes far. A few collinear magnetic orders are tried wherever a moment survives, and the relaxation keeps the starting symmetry unless such an order lowers it. All this is at 0 K, for perfectly ordered crystals, without zero-point energy, spin–orbit coupling, a Hubbard U or long-range dispersion forces."}, "caution": "Some of these results are doubtful; see the notes after them.", "values": {"volume_Å3_per_atom": 10.06, "density_g_per_cm3": 2.19, "formation_energy_eV_per_atom": 0.508, "cohesive_energy_eV_per_atom": 5.47, "band_gap_eV": 0.11, "least_direct_gap_eV": 0.81, "magnetic_order": "none"}, "structure": {"cell": {"a": 4.13}, "sites": [["Si", "1a", 0, 0, 0], ["B", "6f", 0.2004, 0.5, 0.5]], "relaxed_in": "r²SCAN", "starting_structure": "a calculated one from the Materials Project", "before_relaxation": {"space_group": "Pm-3m", "cell": {"a": 4.134}, "sites": [["Si", "1a", 0, 0, 0], ["B", "6f", 0.2, 0.5, 0.5]]}}, "notes_on_the_results": {"notes": ["Relaxed SiB₆: space group Pm-3m, 7 atoms in the primitive cell, 10.06 Å³ per atom, 2.19 g/cm³", "Neighbours: Si has 24 B at 3.03 Å. B has 5 B (1 at 1.65 and 4 at 1.75 Å).", "Formation energy: 0.508 eV per atom, from Si (space group Fd-3m) and α-rhombohedral B (space group R-3m).", "Magnetism: no moments survive from a start with parallel spins.", "Band gap (r²SCAN): 0.11 eV, indirect, from X to M. The least direct gap is 0.81 eV, at X."], "on_the_method": {"caveats": ["This cubic structure comes from an early report, and calculations find it mechanically unstable. Real SiB₆ is a far larger, disordered orthorhombic crystal."]}}, "run_times": {"this_calculation": ["The learned potential PET-MAD, first guess at the structure, which DFT may not use (7 atoms): 17 s on 4 vCPUs (AMD EPYC).", "r²SCAN single point, 3 runs (7 atoms): from 4 s (256 k-points, light settings) to 5 s (256 k-points, spin-polarised, light settings) on 4 vCPUs (Intel Xeon), summing to 14 s.", "r²SCAN relaxation, 2 runs (7 atoms): 4 s (9×9×9 k-mesh, 2 steps) and 5 s (256 k-points, 6 steps) on 4 vCPUs (Intel Xeon).", "r²SCAN single point with band energies, 3 runs (7 atoms, 500 k-points): from 5 s (bands at 22 k-points) to 7 s (bands at 80 k-points) on 4 vCPUs (Intel Xeon), summing to 17 s.", "Together these used 3.8 vCPU-minutes."]}}